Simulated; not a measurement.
{"formula": "RbKCd2P2", "space_group": "P-3m1", "property": "lattice thermal conductivity", "of": {"temperature_K": 300}, "method": {"name": "the phonons' Boltzmann equation with three-phonon, four-phonon and isotope scattering, and wave-like tunnelling between branches, on forces from r²SCAN+rVV10", "program": "The DFT code, phono3py 4.13 and FourPhonon 1.3, with our own scripts for the force constants", "known_error": "In our test of r²SCAN near 300 K on 44 crystals that are bonded in three dimensions, it lay typically 13% above single crystals' measured values and 50% above polycrystals', and one in ten was off by a factor of 2."}, "notes": ["Rb and K are ordered here on sites with like surroundings, over which a real sample may mix them at random. The conductivity is the ordered model's. Scattering by disorder is left out, so the disordered alloy's may be several times lower, above all where it mixes unlike masses.", "The conductivity is a mean over directions, for the perfect lattice as it is at 0 K, whether or not that survives to this temperature.", "The force constants were fitted to the forces in 124 randomly displaced supercells, with Born charges found by perturbation theory with r²SCAN.", "The strongest bonds set the cubic forces' share, which says little of a loosely held atom.", "The carriers' medians are weighted by the heat that each mode carries, and that of the free path needn't be the product of the other two. These medians follow whichever modes still carry the heat, so more scattering can raise them.", "The carriers' speed along a direction is only its part that way, and the figures that name no direction are of the mean.", "Branches are counted from the lowest at each wavevector.", "The phonons' mesh has 2,023 wavevectors, and a listed mode's share of the heat is that of all its equivalent wavevectors together. The modes nearest Γ also stand for the longer waves that the mesh misses, so their shares, and those of the lowest frequencies, depend on the mesh. The four-phonon rates are sampled at random, so the lifetime and share of a mode that is scattered mostly that way can be far off.", "Tunnelling between branches is in the conductivity, and is left out of the shares of the heat and of the medians.", "Wavevectors q are in the reciprocal axes of the conventional cell."], "caution": "Some of these results are doubtful; see the notes after them.", "values": {"conductivity_W_per_m_K": 2.1, "conductivity_by_axis_W_per_m_K": {"a": 2.6, "b": 2.6, "c": 0.93}, "isotopically_pure_conductivity_W_per_m_K": 2.1, "conductivity_in_100_nm_grains_W_per_m_K": 1.7, "conductivity_by_axis_within_one_100_nm_grain_W_per_m_K": {"a": 2.1, "b": 2.1, "c": 0.76}, "frequency_below_which_heat_is_carried_in_100_nm_grains_cm-1": {"50%": 64, "90%": 145}, "percent_of_heat_by_the_lowest_three_branches_in_100_nm_grains": 40, "lattice_thermal_diffusivity_mm2_per_s": 1.5, "isochoric_heat_capacity_MJ_per_m3_K": 1.4, "heat_carriers": {"median_free_path_nm": 12, "median_speed_km_per_s": 1.9, "median_lifetime_ps": 7.1, "percent_of_heat_capacity_that_carries_half_the_heat": 2.9}, "heat_carriers_along_the_best_direction": {"median_speed_km_per_s": 1.5, "median_lifetime_ps": 7.1, "percent_of_heat_capacity_that_carries_half_the_heat": 1.8}, "heat_carriers_along_the_worst_direction": {"median_speed_km_per_s": 1.1, "median_lifetime_ps": 7.3, "percent_of_heat_capacity_that_carries_half_the_heat": 1.2}, "frequency_below_which_heat_is_carried_cm-1": {"50%": 58, "90%": 131}, "percent_of_heat_by_frequency_cm-1": {"0 to 50": 41, "50 to 100": 41, "100 to 150": 9, "150 to 200": 0, "200 to 250": 0, "250 to 300": 3, "over 300": 5}, "percent_of_heat_by_branch": {"1": 10, "2": 17, "3": 20, "4": 8, "5": 11, "6": 6, "7 to 18": 28}, "modes_that_carry_the_most_heat": [{"branch": 3, "at": "q = (1/17, 0, 0)", "equivalent_wavevectors": 6, "frequency_cm-1": 26, "speed_km_per_s": 4.8, "lifetime_ps": 31, "percent_of_heat": 4.9}, {"branch": 2, "at": "q = (1/17, 0, 0)", "equivalent_wavevectors": 6, "frequency_cm-1": 14, "speed_km_per_s": 2.6, "lifetime_ps": 82, "percent_of_heat": 3.9}, {"branch": 3, "at": "q = (0, 1/17, 1/7)", "equivalent_wavevectors": 6, "frequency_cm-1": 28, "speed_km_per_s": 4.4, "lifetime_ps": 16, "percent_of_heat": 1.8}, {"branch": 3, "at": "q = (1/17, 1/17, 1/7)", "equivalent_wavevectors": 12, "frequency_cm-1": 44, "speed_km_per_s": 3.9, "lifetime_ps": 10, "percent_of_heat": 1.5}, {"branch": 3, "at": "q = (1/17, 0, 1/7)", "equivalent_wavevectors": 6, "frequency_cm-1": 29, "speed_km_per_s": 4.4, "lifetime_ps": 13, "percent_of_heat": 1.5}, {"branch": 3, "at": "q = (1/17, 1/17, 0)", "equivalent_wavevectors": 6, "frequency_cm-1": 43, "speed_km_per_s": 4.2, "lifetime_ps": 14, "percent_of_heat": 1.2}, {"branch": 2, "at": "q = (1/17, 0, 1/7)", "equivalent_wavevectors": 6, "frequency_cm-1": 17, "speed_km_per_s": 2.4, "lifetime_ps": 30, "percent_of_heat": 1.0}, {"branch": 1, "at": "q = (1/17, 0, 0)", "equivalent_wavevectors": 6, "frequency_cm-1": 10, "speed_km_per_s": 2.0, "lifetime_ps": 36, "percent_of_heat": 1.0}], "heat_capacity_weighted_anharmonic_linewidth_percent_of_frequency": 1.9, "cubic_forces_at_classical_thermal_displacements_percent_of_harmonic": 22, "four_phonon_percent_of_heat_carrying_phonons_scattering": 27, "tunnelling_percent_of_conductivity": 4}, "structure": {"cell": {"a": 4.393, "c": 10.134}, "sites": [["Rb", "1a", 0, 0, 0], ["K", "1b", 0, 0, 0.5], ["Cd", "2d", "1/3", "2/3", 0.2606], ["P", "2d", "1/3", "2/3", 0.7409]], "relaxed_in": "r²SCAN+rVV10", "starting_structure": "a calculated one from the Alexandria database"}, "ground_state": {"method": "r²SCAN+rVV10", "program": "dft", "energy_above_hull_meV_per_atom": 13, "magnetic_order": "none"}, "notes_on_the_results": {"notes": ["The conductivity would be 142% higher without four-phonon scattering, and 1% lower in the relaxation-time approximation. The rise without four-phonon scattering is more than those collisions' share suggests, partly since it rests on modes with little other scattering, which are sampled coarsely.", "Our own correction for the longest sound waves, which phono3py's mesh samples poorly, gives 8% of the conductivity.", "The grains' walls are taken to scatter every phonon. The conductivity in grains includes 0.09 W/(m K) of tunnelling, which was calculated again with the walls' scattering added to the modes' widths. The values by axis within one grain include tunnelling.", "Tunnelling isn't calculated again for the mean values without four-phonon scattering and with one isotope of each element, but is held at 0.09 W/(m K).", "By the fitted force constants, the lowest optical mode at Γ is 50 cm⁻¹, moving the atoms mostly perpendicular to c, with 81% of its kinetic energy on Cd and 19% on P; and the lowest mode of the waves that double the cell, at A, is 32 cm⁻¹, moving the atoms mostly perpendicular to c, with 52% of its kinetic energy on Cd, 35% on Rb and 13% on P. Under 40 cm⁻¹ the fit can be off by tens of cm⁻¹, and can hide a weak instability. A mode can be low because its atoms are heavy, so these shares needn't show which atom is held most loosely.", "A separate calculation of its harmonic spectrum, by frozen waves, found no imaginary mode at its own wavevectors.", "The remaining notes are on the crystal's structure and ground state.", "At its size, the gap in r²SCAN+rVV10 is typically 20 to 40% too narrow, by our tests, and can be under half the real one."]}, "run_times": {"this_property": ["Drawing of randomly displaced supercells: 1 s on 4 vCPUs (AMD EPYC).", "r²SCAN+rVV10 single point, 94 runs: from 5 s (24 atoms, 12 k-points) to 29 s (30 atoms, 36 k-points) on 16 vCPUs, summing to 20 min.", "r²SCAN+rVV10 single point, 34 runs: from 15 s (24 atoms, 2×2×2 k-mesh) to 32 s (18 atoms, 18 k-points) on 4 vCPUs (Intel Xeon), summing to 12 min.", "r²SCAN DFPT permittivity and Born charges with their ground state (6 atoms, 243 k-points, further k-points of its own for the field's response): 44 s on 16 vCPUs (Intel Xeon).", "phono3py and FourPhonon, phonon Boltzmann transport with three-phonon scattering and randomly sampled four-phonon processes, after a fit of force constants to given forces (6 atoms, 2,023 three-phonon q-points): 2.4 min on 16 vCPUs (Intel Xeon).", "Together these used 7.0 vCPU-hours."]}}